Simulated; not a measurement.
{"formula": "Y2Si2O7", "space_group": "P2_1/c", "property": "point defect", "of": {"defect": "Cr on Y's site"}, "method": {"name": "r²SCAN supercell at one k-point, searched from several starting structures in PBEsol, relaxed in VASP, given its energies by single points in our DFT code, corrected for its size, and set against HSE06's band edges", "program": "VASP 6.6.1 for the supercells' structures, with our DFT code for their energies, our DFT code for the band edges and the permittivity, and pydefect 0.10.1 for the correction", "known_error": "Twenty-nine levels of Ti to Cu, nearly all in tetrahedral semiconductors, were 0.2 eV from measured ones on average, but both in gaps of over 3.5 eV were 0.8 too high; formation energies were 0.5 eV off for Schottky and Frenkel pairs, nearly all in halides, and a like calculation of neutral oxygen vacancies was 0.8 eV off. All those tests but the oxygen vacancies' had VASP's energies for the supercells, and not our DFT code's. The cells weren't relaxed again in our DFT code, which would usually change the energies only slightly. A capture's relaxation and emission peak are more sensitive to that."}, "notes": ["Charges from +3 to −3 were calculated, in a supercell of 88 atoms whose images lie 10.4 Å apart. There, at one mean-value k-point, away from Γ, VASP relaxed 47 defect structures with PBEsol, and then, with r²SCAN, the best at each charge that the defect held. A relaxation stops, often at its first step in the second functional, once it is predicted to gain under 4 meV more in the first or 8 meV in the second, and that gain is counted. One that runs out of steps may have up to 50 meV left. The size correction (after Kumagai and Oba) uses a static permittivity of 8.5 to 10.3 by axis.", "The remaining notes are on the crystal's structure and ground state.", "The gap in r²SCAN is typically 20 to 30% too narrow, by our tests."], "caution": "Some of these results are doubtful; see the notes after them.", "structure": {"cell": {"a": 4.701, "b": 10.852, "c": 5.595, "beta": 96.09}, "sites": [["Y", "4e", 0.388, 0.1507, 0.5927], ["Si", "4e", 0.1405, 0.6118, 0.3566], ["O", "2a", 0, 0, 0], ["O", "4e", 0.1178, 0.2019, 0.2512], ["O", "4e", 0.2946, 0.5513, 0.135], ["O", "4e", 0.3771, 0.6823, 0.5399]], "relaxed_in": "r²SCAN", "starting_structure": "a calculated one from the Materials Project"}, "values": {"host_band_gap_eV": 6.73, "stable_charges": [2, 1, 0, -1, -2], "transition_levels": [{"charges": "+2/+1", "above_valence_band_eV": 0.57, "below_conduction_band_eV": 6.16}, {"charges": "+1/0", "above_valence_band_eV": 1.43, "below_conduction_band_eV": 5.3}, {"charges": "0/-1", "above_valence_band_eV": 4.53, "below_conduction_band_eV": 2.2}, {"charges": "-1/-2", "above_valence_band_eV": 6.57, "below_conduction_band_eV": 0.16}], "formation_energy_with_fermi_level_at_valence_band_top_eV": {"+3": -0.91, "+2": -0.98, "+1": -0.41, "0": 1.01, "-1": 5.54, "-2": 12.11, "-3": 19.14}, "formation_energy_with_fermi_level_in_mid_gap_eV": 1.01, "growth_for_these_energies": {"favours_the_defect": "most", "chemical_potentials_from_elements_at_0_K_eV": {"Cr": 0.0, "Y": -4.12}, "in_equilibrium_with": ["solid SiO₂ from the Materials Project", "solid Cr₂O₃ from the Materials Project"]}, "unpaired_electrons": {"+2": 1, "+1": 2, "0": 3, "-1": 4, "-2": 5}, "capture_of_a_carrier": {"charge_before": -1, "captures": "hole", "zero_phonon_line_eV": 4.53, "relaxation_energy_eV": 1.85, "mean_phonon_energy_meV": 54, "huang_rhys_factor": 34.3, "classical_barrier_to_nonradiative_capture_eV": 0.97, "emission_peak_if_radiative_eV": 2.68, "emission_width_at_300_K_eV": 0.84}}, "ground_state": {"method": "r²SCAN", "program": "our DFT code", "energy_above_hull_meV_per_atom": 0, "magnetic_order": "none"}, "notes_on_the_results": {"notes": ["Aligned by the mean electrostatic potential, HSE06's valence-band top lies 0.81 eV below r²SCAN's, and its conduction-band bottom 0.30 eV above r²SCAN's, whose gap is 5.61 eV with the supercell's settings. Unless it is said below, a deep level stays put while those edges move, so its depth changes by that edge's shift.", "The formation energies and levels are from single points in our DFT code with r²SCAN, at the same k-point, on the structures that VASP relaxed: the perfect cell's and the defect's at charges of +3, +2, +1, 0, −1, −2 and −3. The elements' energies are our DFT code's too, as the chemical potentials are. The structures, the spins, the orbitals that decide which states count and the relaxation that follows a capture are VASP's. So are r²SCAN's own gap and band edges above, and the energy by which the perfect crystal traps a carrier, which therefore compares only roughly with the energies here.", "At a charge of +2, with one unpaired electron and 73% of the atoms' spin on one Cr, it has 6 O at 1.75 to 2.09 Å, where Y had 6 O at 2.25 to 2.33 Å, and one O atom has moved 0.9 Å towards the defect's site. At a charge of +1, with two unpaired electrons and 89% of the atoms' spin on one Cr, it has 6 O at 1.88 to 2.08 Å, where Y had 6 O at 2.25 to 2.33 Å. At a charge of 0, with three unpaired electrons and 99% of the atoms' spin on one Cr, it has 6 O at 2.00 to 2.14 Å, where Y had 6 O at 2.25 to 2.33 Å. At a charge of −1, with four unpaired electrons and 98% of the atoms' spin on one Cr, it has 5 O at 2.09 to 2.28 Å, where Y had 6 O at 2.25 to 2.33 Å (of which 1 O is now 2.94 Å away). At a charge of −2, with five unpaired electrons and 96% of the atoms' spin on one Cr, it has 5 O at 2.19 to 2.44 Å, where Y had 6 O at 2.25 to 2.33 Å (of which 1 O is now 3.26 Å away), and 2 O atoms have moved 0.8 Å away from the defect's site.", "At a charge of −1 the defect can capture a hole from the valence-band top, which frees 4.53 eV. The atoms then move, by 6.5 amu^½ Å in mass-weighted distance, and give 1.85 eV to phonons, so the emission peaks at 2.68 eV. Of that relaxation, 0.40 eV is the correction for the cell's size, mostly for the ions' polarisation beyond it. The motion and its forces are only those within the cell. By the forces that set off that motion, the phonons' mean energy is 54 meV, and so the Huang–Rhys factor is 34. That makes the band 0.74 eV wide at half its height in the cold, and 0.84 eV at 300 K. The two states' parabolas cross 0.97 eV up, which is the classical barrier to capture without light. Any error in HSE06's gap passes into these energies. Stiff modes rule the phonons' mean energy, so the Huang–Rhys factor is a lower bound. This isn't the light of a transition within Cr's own d or f shells, which wasn't calculated. The hole is taken from its band's edge, though by this method it first traps itself in this crystal, by 0.80 eV, which would lower the zero-phonon line by as much. In our tests in GaN, this method's emission peaks were 0.15 to 0.9 eV too low.", "At a charge of +1, −1 and −3 at least one starting structure didn't settle, or rearranged the whole cell, and is left out. Where Cr has a partly filled d or f shell, its levels are less sure, since r²SCAN misplaces such a shell. That near the conduction-band bottom, and at so high a charge, (−1/−2) may not lie in the gap at all, given the error of the correction for the cell's size.", "O₂ is taken as no richer than at 1000 K and 1 bar, and all else is at 0 K. With the Fermi level less than 0.49 eV above the valence-band top, or less than 1.18 eV below the conduction-band bottom, its energy is below zero, so it would form until it had pushed the Fermi level back.", "At a charge of +3 and −3, where it isn't stable, the last carriers may be the band's own, which only so small a cell holds near the defect. The size correction reaches 1.6 eV, so the energy at a charge of +3 is less sure. The level (+2/+1) lies inside r²SCAN's own valence band, and would leave the gap if it moved with that edge to HSE06's. The level (−1/−2) lies inside r²SCAN's own conduction band, and would leave the gap if it moved with that edge to HSE06's. By this method, the last hole at a charge of +2 is bound hardly more deeply, if at all, than one that traps itself in the perfect crystal, which gains 0.80 eV with its self-interaction avoided. So it may belong or pass to the host, and that charge may not be stable. Places off the site weren't searched at a charge of +3, and so small an ion may lie lower at one. Only the nearest neighbours are listed, so longer bonds may be left out. HSE06 often makes so wide a gap too narrow, by a few tenths of an eV or, in the widest, by over 2 eV, so levels may lie further from one edge or both than is given, and one just inside the true gap may be missed. The edges' error also passes into the formation energies of charged states, and of those with a shallow or localised carrier.", "Another form of this crystal is 1 meV per atom lower, so this one may be unstable to a distortion that this supercell can't hold."]}, "run_times": {"this_property": ["Our DFT code, r²SCAN single point, 9 runs: from 12 s (22 atoms, 40 k-points) to 2.6 min (88 atoms, 1 k-point, spin-polarised, charged cell) on 4 vCPUs (Intel Xeon), summing to 16 min.", "Our DFT code, HSE06 single point with band energies (22 atoms, 20 k-points, bands at 3 k-points): 71 s on 16 vCPUs (AMD EPYC).", "Our DFT code, r²SCAN single point with band energies (22 atoms, 72 k-points, bands at 4 k-points): 15 s on 4 vCPUs (AMD EPYC).", "Our DFT code, r²SCAN DFPT Γ-point phonons, permittivity and Born charges with their ground state (22 atoms, 40 k-points, further k-points of its own for the field's response): 2.4 min on 4 vCPUs (Intel Xeon 6975P-C).", "pydefect, finite-size charge corrections, 38 runs: 2 to 4 s each on 4 vCPUs, summing to 96 s.", "Its runs, timed or not, include those on the perfect crystal, and any on an element, but not those behind its hull of competing phases."]}}